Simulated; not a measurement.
{"material": "amorphous B₅₄Mg₄₆ oxynitride with 21% N", "family": "silicate glasses and oxynitrides", "design": {"base": "B", "second": "Mg", "second_percent": 46, "third": null, "third_percent": 0, "fourth": null, "fourth_percent": 0, "nitrogen": 21}, "nominal_atomic_percent": {"B": 25.12, "Mg": 21.4, "N": 11.23, "O": 42.24}, "method": "The learned potential PET-MAD-S 1.6 cooled 6 melts of about 100 atoms (starting temperature 2700 to 3200 K) at 76 to 88 K/ps, with its pressure corrected to DFT's, to 45% of their starting temperature, and then to 300 K in a few ps. r²SCAN+rVV10 then relaxed each glass's atoms and volume at 0 K. Springs kept the hot anions from pairing. So fast a quench leaves more disorder than a real glass has, and the composition may really crystallise or unmix. VASP then calculated the cells in r²SCAN+rVV10 at one k-point, without spin. A cell counts as relaxed if no force is over 0.15 eV/Å. A learned potential proposes how the ions follow a strain or a field, and directions in which it slides are pinned. That can leave one cell's modulus a fifth too high. The moduli are Voigt's averages, an upper bound. Neighbours are counted within 1.32 times the cation's usual distance to its three nearest anions, and their means are over the cations. The mean bond length averages each kind of bond's median. The formation energy is from the elements' crystals and molecules, whose runs had their own cutoff and k-meshes, with no correction. The electrons' responses are plain r²SCAN's. The spectrum is of independent electrons on a finer mesh, with the empty bands raised by HSE06's shift. Tauc's line is fitted where α is 30,000 to 200,000 per cm, and no gap is given where it ends well below the cells' lowest transitions. The index is at 633 nm, from ε∞ in a finite field, with that spectrum's dispersion.", "check_against_measurements": {"summary": "Against measurements on dense films and bulk glasses of oxides and oxynitrides, this method's mean error, and its root-mean-square error in a change, were: density 1% low and 5% (45 cases); Young's modulus 18% low and 21% (29 cases); index 1% high and 3% (34 cases); dielectric constant κ 3% low and 37% (76 cases); Tauc gap 13% low and 23% (31 cases, and 1 with no value). Over amorphous materials of all sorts, they were 1% high and 2% for 50 bond lengths, and 1% high and 13% for 53 coordination numbers. No formation energy or thermal conductivity was compared.", "properties": {"density": {"bar": "met", "least_change_taken_as_resolved": "12%"}, "Young's modulus": {"bar": "missed, with an error in a change of 21% (23% among films), against a bar of 11% and 64% for predicting no change", "least_change_taken_as_resolved": "26%"}, "refractive index": {"bar": "missed, with an error in a change of 4.1% among films, against a bar of 3.5% and 19% for predicting no change", "least_change_taken_as_resolved": "7%"}, "dielectric constant κ": {"bar": "missed, with an error in a change of 37% (45% among films), against a bar of 15% and 90% for predicting no change", "least_change_taken_as_resolved": "57%"}, "Tauc gap": {"bar": "missed, with an error in a change of 23%, against a bar of 9% and 39% for predicting no change", "least_change_taken_as_resolved": "26%"}, "mean bond length": {"bar": "missed, with an error in a change of 2.7% among films, against a bar of 2% and 22% for predicting no change", "least_change_taken_as_resolved": "4%"}, "mean coordination number": {"bar": "missed, with an error in a change of 13% (15% among films), against a bar of 10% and 69% for predicting no change", "least_change_taken_as_resolved": "17%"}}}, "density_g_per_cm3": {"mean": 2.557, "standard_error": 0.024, "cells": 6}, "youngs_modulus_gpa": {"mean": 90.966, "standard_error": 3.728, "cells": 6}, "refractive_index": {"mean": 1.666, "standard_error": 0.008, "cells": 4}, "static_dielectric_constant": {"mean": 7.511, "standard_error": 0.268, "cells": 4}, "tauc_gap_ev": {"mean": 5.672, "standard_error": 0.14, "cells": 4}, "mean_coordination": {"mean": 3.957, "standard_error": 0.026, "cells": 6}, "mean_bond_length_angstrom": {"mean": 1.787, "standard_error": 0.004, "cells": 6}, "formation_energy_ev_per_atom": {"mean": -2.363, "standard_error": 0.005, "cells": 6}, "reuss_lower_bound_on_youngs_modulus_gpa": 79.101, "neighbours": {"B": {"N": {"number": 1.026, "median_distance_angstrom": 1.453}, "O": {"number": 2.007, "median_distance_angstrom": 1.381}}, "Mg": {"N": {"number": 0.766, "median_distance_angstrom": 2.156}, "O": {"number": 4.281, "median_distance_angstrom": 2.039}}, "N": {"B": {"number": 2.313, "median_distance_angstrom": 1.453}, "Mg": {"number": 1.463, "median_distance_angstrom": 2.156}}, "O": {"B": {"number": 1.193, "median_distance_angstrom": 1.381}, "Mg": {"number": 2.157, "median_distance_angstrom": 2.039}}}, "spectrum": {"note": "Near and below the gap it includes the defect states that so fast a quench leaves.", "photon_energy_ev": [4.7, 5.2, 5.7, 6.2, 6.7, 7.2, 7.7, 8.2, 8.7], "epsilon_2": [0.001, 0.012, 0.044, 0.165, 0.42, 1.042, 1.438, 1.713, 1.972]}, "notes_on_the_results": {"remarks": ["HSE06's highest filled and lowest empty levels at Γ, which may be a defect's, lie 4.71, 4.58, 4.96, 4.96 eV apart in the cells. It puts the six levels on each side of the gap 0.99 eV further apart, on average, than r²SCAN does.", "Tauc's line is fitted to the cells' mean r²SCAN spectrum of independent electrons, raised by that much, where α is 30,000 to 200,000 cm⁻¹. α first reaches 10,000 cm⁻¹ at 5.80 eV and 100,000 cm⁻¹ at 6.85 eV.", "The cells' own indices are 1.663, 1.649, 1.688, 1.663, and those cells' mean density is 2.556 g/cm³."]}, "run_times": ["melt and quench on the learned potential PET-MAD-S 1.6 (with VASP's single points, to correct its pressure), 6 runs (99 to 103 atoms): 5,793 to 6,206 s each on 4 vCPUs (AMD EPYC).", "r²SCAN+rVV10 relaxation in VASP, 6 runs (99 to 103 atoms): 186 to 431 s each on 16 vCPUs (AMD EPYC).", "r²SCAN response to a field in VASP, 4 runs (99 to 103 atoms): 377 to 859 s each on 16 vCPUs (AMD EPYC, Intel Xeon).", "r²SCAN+rVV10 force constants in VASP, 4 runs (99 to 103 atoms): 336 to 541 s each on 16 vCPUs (AMD EPYC).", "r²SCAN+rVV10 elastic constants in VASP, 6 runs (99 to 103 atoms): 519 to 1,370 s each on 16 vCPUs (AMD EPYC, Intel Xeon).", "HSE06 levels in VASP, 4 runs (99 to 103 atoms): 72 to 138 s each on 16 vCPUs (AMD EPYC, Intel Xeon).", "r²SCAN optical spectrum in VASP, 4 runs (99 to 103 atoms): 350 to 516 s each on 16 vCPUs (AMD EPYC)."]}